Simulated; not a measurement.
{"formula": "ScIrSn", "space_group": "P-62m", "property": "plasma frequency and Fermi velocity", "method": {"name": "r²SCAN", "program": "The DFT code and BoltzTraP2 26.3.1", "known_error": "In our tests on 28 metals, its plasma frequencies missed the measured ones by 13% in the median and were mostly too high, most of all in the magnets Fe and FeSn, at 1.7 and 2.6 times the measured."}, "notes": ["BoltzTraP2 interpolated the bands from 11925 irreducible k-points. The sums over the Fermi surface are at 300 K, without spin–orbit coupling. The plasma frequency is Drude's, unscreened. All electrons are taken to have one mean free path λ, which isn't calculated. Correlations that make electrons heavier are left out."], "structure": {"cell": {"a": 7.518, "c": 3.46}, "sites": [["Sc", "3f", 0.3944, 0, 0], ["Ir", "1a", 0, 0, 0], ["Ir", "2d", "1/3", "2/3", 0.5], ["Sn", "3g", 0.7244, 0, 0.5]], "relaxed_in": "r²SCAN", "starting_structure": "a calculated one, made by putting other elements into a structure from the Materials Project or the Crystallography Open Database and relaxing it with the learned potential PET-OMat"}, "values": {"plasma_frequency_eV": 3.19, "rms_fermi_velocity_1e5_m_per_s": 3.89, "resistivity_times_mean_free_path_1e-16_ohm_m2": 20.0, "lowest_plasma_frequency_eV": 2.97, "highest_plasma_frequency_eV": 3.6, "resistivity_times_mean_free_path_along_best_axis_1e-16_ohm_m2": 15.5, "resistivity_times_mean_free_path_along_worst_axis_1e-16_ohm_m2": 23.4}, "ground_state": {"method": "r²SCAN", "program": "dft", "energy_above_hull_meV_per_atom": 0, "magnetic_order": "none"}, "notes_on_the_results": {"notes": ["The plasma frequency is 2.97 eV in the ab plane and 3.60 along c, with a root mean square of 3.19. On their own k-mesh, these sums have 0.48 states per eV and atom at the Fermi level.", "The resistivity times λ is 23.4 × 10⁻¹⁶ Ω m² in the ab plane and 15.5 along c, with a harmonic mean of 20.0."]}, "run_times": {"this_property": ["r²SCAN single point with band energies, 2 runs (9 atoms, 297 k-points): 26 s (bands at 56 k-points) and 40 s (bands at 120 k-points) on 4 vCPUs (AMD EPYC).", "r²SCAN single point with band energies, 21 runs (9 atoms, 297 k-points): from 16 s (bands at 266 k-points) to 73 s (bands at 1,444 k-points) on 16 vCPUs (AMD EPYC), summing to 16 min.", "BoltzTraP2, band interpolation and Boltzmann transport, 5 runs (9 atoms, 6 bands): from 6 s (120 irreducible k-points) to 29 s (1,647 irreducible k-points) on 4 vCPUs (AMD EPYC), summing to 56 s.", "BoltzTraP2, band interpolation and Boltzmann transport, 2 runs (9 atoms, 6 bands): 2.1 min (4,332 irreducible k-points) and 16 min (11,925 irreducible k-points) on 32 vCPUs.", "Together these used 14 vCPU-hours."]}}